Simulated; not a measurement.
{"step": "NH2* + O* → NH* + OH*", "face": "Ir(211)", "about": "Part of a network of reactions for the thermal atomic layer deposition of Ir on itself. The slab was cut from the crystal at rev-vdW-DF2's lattice (a = 3.859 Å), and is 8.5 Å thick, with its lowest 50% of atoms held. It has (111) terraces three atoms wide, between (100) steps. In rev-vdW-DF2's tests of this slab with Cl, CO and an adatom, a finer k-mesh than the energies' moved an energy of adsorption by up to 0.008 eV (0.4%), a wider cell (where the site was the same) by 0.009 eV (0.5%), and more held layers by 0.02 eV (1.2%), where the percentages are of those energies' mean size.", "method": "Plane-wave PAW DFT in our DFT code. rev-vdW-DF2 made the structures and vibrations, from starts that learned potentials proposed, and r²SCAN+rVV10, optB88-vdW and RPBE are single points on those structures. optB88-vdW is close kin to rev-vdW-DF2, so their agreement shows little, and RPBE has no dispersion, so it binds large fragments too weakly. A star marks what is adsorbed. Each fragment is alone in its cell on a clean face, where a film that grows is crowded and rough. Energies are electronic, with no zero-point energy unless they say so. The slab is Ir72, with its lowest 36 atoms held, in a cell of 1.09 nm² by 25 Å, with a dipole correction. Its k-mesh is 2×2 shifted for structures and 3×3 shifted for energies, which are extrapolated from a Gaussian smearing of 0.2 eV. Each energy had a search for lower electronic states. rev-vdW-DF2's also tested for a magnet, and the other methods have spin only where it found one. Wavenumbers are with the slab held still, so by the reduced mass the stretch of a bond to one of its atoms is too low, by up to about half where that atom is much the lighter. Reactants and products are each at their lowest found, and apart, from runs that aren't among those timed here. Atoms count as bonded within 1.22 times the sum of their covalent radii plus 0.1 Å, and hollows of different stacking aren't told apart.", "search": "The learned potential PET-MAD began 18 scans and 40 guesses with the bonds half made, and refined the lowest, which it also tried at 24 other places. Another learned potential climbed from 32 copies of the lowest tops. DFT tried 4 of the lowest paths, and a lower one may exist. Moves between sites and conformers are taken to be faster than the step. One calculator jumped between all these structures, which is the likely cause of any warning on its trajectory's energy.", "known_errors": ["Against 15 barriers of small molecules on Ru, Rh, Ir and NiAl, derived from measurements (three are those of functionals that match molecular beams, one of them RPBE), the mean absolute error was 0.41 eV (46% of the mean size) in rev-vdW-DF2, 0.50 (55%) in r²SCAN+rVV10, 0.35 (39%) in optB88-vdW and 0.16 (18%) in RPBE. On average rev-vdW-DF2 put the 7 from the gas 0.56 eV (77%) too low, the 5 splittings on the surface 0.29 eV (31%) too low and the 3 recombinations 0.28 eV (22%) too high. In rev-vdW-DF2, 29 differences between them of over 0.2 eV (0.87 on average) were 58% off, and 86% had the right sign. So rev-vdW-DF2 missed our pass mark (0.2 eV and 25%, with differences under 50% off and 85% right in sign). RPBE met it. Trends between faces are barely tested. No measured case had a halogen, a precursor or a large ligand, or was on Mo or a silicide.", "A random 162 steps were searched again on PET-MAD alone, about three times as hard and from another seed. In rev-vdW-DF2 its top was over 0.1 eV lower (about 14% of a typical barrier) in 24, and that much higher in 11. Only 10 of the lower ones were converged saddles that lead to the products, and those were at most 0.5 eV lower.", "As a test of the program alone, VASP made r²SCAN+rVV10 single points on the same structures for 1099 steps of smaller fragments without spin. Its barriers differed from our DFT code's by a mean 0.004 eV (0.6% of their mean size), and by at most 0.03."], "outcome": "The top is a saddle that was converged on DFT's forces, with a negative curvature along its mode. DFT relaxations from its two sides gave the structures before and after it. Those could stop at 0.05 eV/Å, so either may be a shelf and no true minimum.", "top_above_the_reactants_eV": {"rev-vdW-DF2": 1.8, "r²SCAN+rVV10": 1.85, "optB88-vdW": 1.85, "RPBE": 1.94, "range": "0.14 eV, 8% of their mean size (0.05 eV without RPBE)"}, "reaction_energy_eV": {"rev-vdW-DF2": 0.4, "r²SCAN+rVV10": 0.38, "optB88-vdW": 0.41, "RPBE": 0.41, "range": "0.03 eV, 7% of their mean size (0.03 eV without RPBE)", "signs": "agree"}, "rates": {"about": "By transition-state theory, at kT/h over the highest in free energy of the top and the two sides, with no tunnelling, diffusion or count of equivalent paths. Where two fragments meet, a constant is per site, and is to be multiplied by both coverages. The adsorbate's atoms vibrate harmonically on a rigid slab, with imaginary modes and those under 50 cm⁻¹ raised to that, which understates the entropy of what is loosely bound.", "°C": [200, 300, 400], "forward": {"rev-vdW-DF2_zero_point_change_to_the_top_eV": -0.14, "rev-vdW-DF2_prefactor_over_the_top_at_300_°C_per_s": "3.5e+12", "log10_rate_constant_per_s": {"rev-vdW-DF2": [-5.1, -2.0, 0.2], "r²SCAN+rVV10": [-5.7, -2.5, -0.2], "optB88-vdW": [-5.6, -2.5, -0.2], "RPBE": [-6.6, -3.3, -0.9], "range": [1.5, 1.3, 1.1], "range_without_RPBE": [0.6, 0.5, 0.4]}}, "backward": {"rev-vdW-DF2_zero_point_change_to_the_top_eV": -0.08, "rev-vdW-DF2_prefactor_over_the_top_at_300_°C_per_s": "1.7e+12", "log10_rate_constant_per_s": {"rev-vdW-DF2": [-1.8, 0.7, 2.4], "r²SCAN+rVV10": [-2.5, 0.1, 1.9], "optB88-vdW": [-2.2, 0.3, 2.1], "RPBE": [-3.1, -0.5, 1.4], "range": [1.3, 1.2, 1.0], "range_without_RPBE": [0.7, 0.6, 0.5]}}}, "in_rev-vdW-DF2": {"apart": {"NH2*": "N to 2 Ir", "O*": "O to 2 Ir", "NH*": "N to 2 Ir", "OH*": "O to 2 Ir"}, "along_the_path": {"before": {"eV_against_the_top_on_the_structures_mesh": -0.65, "parting_N1–H3_Å": 1.03, "forming_H3–O4_Å": 2.35, "bonded": "N to 2 Ir; O to 1 Ir"}, "top": {"eV_against_the_top_on_the_structures_mesh": 0.0, "parting_N1–H3_Å": 1.41, "forming_H3–O4_Å": 1.14, "bonded": "N to 2 Ir; O to 1 Ir"}, "after": {"eV_against_the_top_on_the_structures_mesh": -0.07, "parting_N1–H3_Å": 2.05, "forming_H3–O4_Å": 0.99, "bonded": "N to 2 Ir; O to 1 Ir"}}, "at_the_top": {"bonds_to_the_slab_Å": {"N1–Ir(s)": [2.0, 2.05], "O4–Ir(s)": [1.85]}, "own_bonds_Å": {"N1–H2": 1.03, "H3–O4": 1.14}, "bader_charge_e": -0.86, "bader_charges_e": {"N1": -0.94, "H2": 0.37, "H3": 0.55, "O4": -0.85}, "work_function_eV": {"clean": 5.53, "with_it": 5.55}, "d_band_centre_of_the_bonded_atoms_when_clean_eV": -2.01, "largest_move_of_a_slab_atom_Å": 0.21, "wavenumbers_cm-1": "863i 143 216 375 545 655 777 818 888 1112 1441 3320", "structure_Å": "N1 0.00 0.00 0.81; H2 -0.37 0.77 1.39; H3 0.84 -0.97 1.39; O4 1.30 -1.99 1.57; Ir(s) 0.29 0.53 -1.14; Ir(s) -1.32 -1.27 0.00; Ir(s) 0.93 -3.00 0.07"}}, "run_times": ["a search for a fragment's poses with the learned potential PET-MAD (75 atoms): 74 s on 16 vCPUs (AMD EPYC).", "a search for a step's saddles with the learned potential PET-MAD (76 atoms): 869 s on 16 vCPUs (AMD EPYC).", "rev-vdW-DF2 search for a saddle and its ends in our DFT code, with the learned potential PET-MAD choosing the steps, 2 runs (76 atoms): 549 to 1,976 s each on 16 vCPUs (AMD EPYC, Intel Xeon).", "rev-vdW-DF2 relaxation of a slab in our DFT code (72 atoms): 37 s on 16 vCPUs (AMD EPYC).", "rev-vdW-DF2 single point on a slab in our DFT code, with a search for lower electronic states, 3 runs (72 to 76 atoms): 23 to 381 s each on 16 vCPUs (AMD EPYC).", "r²SCAN+rVV10 single point on a slab in our DFT code, with a search for lower electronic states, 2 runs (72 to 76 atoms): 120 to 208 s each on 16 vCPUs (AMD EPYC).", "optB88-vdW single point on a slab in our DFT code, with a search for lower electronic states, 2 runs (72 to 76 atoms): 48 to 123 s each on 16 vCPUs (AMD EPYC, Intel Xeon).", "RPBE single point on a slab in our DFT code, with a search for lower electronic states, 2 runs (72 to 76 atoms): 37 to 46 s each on 16 vCPUs (AMD EPYC).", "searches for saddles and their ends with a learned potential, and not DFT (76 atoms): 47 s on one shared H100.", "rev-vdW-DF2 force constants of an adsorbate by finite differences in our DFT code (76 atoms): 738 s on 16 vCPUs (AMD EPYC)."]}